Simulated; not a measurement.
{"formula": "HfCo2", "space_group": "Fd-3m", "property": "relaxed structure and ground state", "method": {"name": "OFR2", "program": "VASP 6.6.1", "in_general": "The crystal is relaxed with density functional theory in VASP, a plane-wave PAW code, using OFR2, a meta-GGA functional that takes the density's Laplacian in place of the orbitals' kinetic energy, with spin. DFT starts from a learned potential's guess (PET-MAD or PET-OMat) where that lies near the starting structure, and from the starting structure too where the guess goes far. A few collinear magnetic orders are tried wherever a moment survives, and the relaxation keeps the starting symmetry unless such an order lowers it. All this is at 0 K, for perfectly ordered crystals, without zero-point energy, spin–orbit coupling, a Hubbard U or long-range dispersion forces. VASP gives the energies, forces and stresses, and our own optimiser moves the atoms and the cell, with the stress corrected for the finite cutoff. In our tests 14 of 17 magnets with up to four atoms gave a result, for 4 to 38 core-hours each, and most larger ones hadn't after three hours on 16 CPUs. Its stress missed its energy's slope by enough to move the volumes of elemental H, Mn and Fe by 4 to 5%, and its forces on Zr were noisy by up to 0.08 eV/Å. Two elements that it doesn't take here converged in it to energies that seem too low by over 0.1 eV per atom, and a compound could do the same.", "caveats": ["In our tests this functional took one or more elements, which it isn't run on, to energies that seem too low by over 0.1 eV per atom. A compound could do the same."]}, "structure": {"origin_choice": 2, "cell": {"a": 6.818}, "sites": [["Hf", "8a", 0.125, 0.125, 0.125], ["Co", "16d", 0.5, 0.5, 0.5]], "relaxed_in": "OFR2", "starting_structure": "a measured one from the Crystallography Open Database", "before_relaxation": {"space_group": "Fd-3m", "origin_choice": 2, "cell": {"a": 6.898}, "sites": [["Hf", "8a", 0.125, 0.125, 0.125], ["Co", "16d", 0.5, 0.5, 0.5]]}}, "values": {"volume_Å3_per_atom": 13.2, "density_g_per_cm3": 12.42, "formation_energy_eV_per_atom": -0.37, "band_gap_eV": 0.0, "magnetic_order": "ferromagnetic", "net_spin_moment_μB_per_formula_unit": 1.49, "largest_atomic_spin_moment_μB": 0.89}, "measured": ["Measured at an unlisted temperature: a = 6.898 Å (Buschow et al., Journal of the Less-Common Metals 59, 61, 1978; COD 1524140). The relaxed volume is 3.4% smaller."], "notes_on_the_results": {"notes": ["Relaxed HfCo₂: space group Fd-3m, 6 atoms in the primitive cell, 13.20 Å³ per atom, 12.42 g/cm³", "Neighbours: Hf has 12 Co at 2.83 Å and 4 Hf at 2.95 Å. Co has 6 Co at 2.41 Å and 6 Hf at 2.83 Å [icosahedron].", "Formation energy: −0.370 eV per atom, from hcp Hf (space group P6_3/mmc) and ferromagnetic hcp Co (space group P6_3/mmc).", "Magnetism: ferromagnetic, with a net moment of 1.49 μB per formula unit (μ₀M = 0.440 T). The moments within atomic spheres, whose radii are about 0.4 of each atom's shortest bond and so grow with it, are Hf −0.13, Co 0.89 μB.", "This is the lowest state found from seven collinear starts. On the structure relaxed from parallel spins, rougher runs with fewer k-points give the states these energies in meV per Co, by the share of Co–Co pairs that are opposed: parallel with another filling of the orbitals, −22; parallel, 0; none at 2.41 Å and half at 4.17 Å (0.3 μB on only 3/4 of the Co), +0.7. With each relaxed and with the full k-points, the best other state (1/4 at 2.41 Å and half at 4.17 Å) lies 24 meV per Co higher.", "Band gap (OFR2): none, so it is a metal. The density of states at the Fermi level, averaged over about 0.1 eV, is 1.05 per eV per atom. Its spin polarisation is 52%, in favour of the minority spin."]}, "run_times": {"this_calculation": ["VASP, OFR2 single point, 10 runs (6 atoms): from 1.8 min (7×7×7 k-mesh, light settings) to 22 min (8×8×8 k-mesh, spin-polarised) on 4 vCPUs (AMD EPYC), summing to 78 min.", "VASP, OFR2 single point, 6 runs (12 atoms, spin-polarised): from 11 min (216 k-points, light settings) to 77 min (256 k-points) on 16 vCPUs, summing to 3.1 h.", "The learned potential PET-OMat, finite-difference Hessian to precondition DFT's relaxation, 6 runs: from 6 s (6 atoms) to 14 s (12 atoms) on 4 vCPUs (AMD EPYC), summing to 53 s.", "VASP, OFR2 relaxation, 3 runs (6 atoms, 6×6×6 k-mesh, spin-polarised, 3 steps): 4.5 to 13 min each on 16 vCPUs, summing to 22 min.", "VASP, OFR2 relaxation (6 atoms, 6×6×6 k-mesh, 2 steps): 4.2 min on 4 vCPUs (AMD EPYC).", "VASP, OFR2 relaxation (12 atoms, 256 k-points, spin-polarised, 4 steps): 73 min on 32 vCPUs (AMD EPYC).", "VASP, OFR2 relaxation, with its SCF unconverged (12 atoms, 256 k-points, spin-polarised): 1.9 h on 32 vCPUs (AMD EPYC).", "VASP, check of an input that wasn't run, unfinished: 1 s on 32 vCPUs (AMD EPYC).", "VASP, OFR2 single point with band energies, 2 runs (6 atoms, 8×8×8 k-mesh, bands at 68 k-points, spin-polarised): 4.7 to 19 min each on 16 vCPUs.", "Together these used 167 vCPU-hours."]}}